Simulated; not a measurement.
{"material": "amorphous SiO₂/largely crystalline HfO₂ with an oxide layer of 75% Sn and 25% Y", "family": "dipole layers between amorphous silica and largely crystalline hafnia", "design": {"dopant": "Sn", "codopant": "Y", "share": 25}, "added_cations_1e14_per_cm2": {"Sn": 5.44, "Y": 1.81}, "method": "Learned potentials made this structure. NEP89 quenched the two films, and PET-MAD relaxed them, and then, with every mass set to 25 u, melted the middle of the stack at 5000 K, held it at 3200 K for 4.5 ps, cooled it to 1400 K in 9 ps and then to 100 K, and relaxed it. r²SCAN at 500 eV (PAW, Γ point, dipole correction) then relaxed it for up to 12 steps, towards 0.12 eV/Å. Atoms tagged 0 stayed where the potentials put them, and those tagged 2 moved as one body. The undoped stacks' and crystalline oxides' values were calculated beforehand in the DFT code, with the same PAW files. A threshold shift is the vacuum step of a blank, which is the same stack with a layer of HfO₂, less this stack's.", "check_against_measurements": "This method missed its check: for six elements, differences between mean shifts were 0.32 V off, where 0.25 was allowed and predicting no change gives 0.44. That supports a large change's direction, and not its size. The other quantities are unchecked. No measured shift was compared for Sn. Measured with Y alone, in other stacks: −0.14 V for 0.1 nm of its oxide, and −0.22 V for 0.7 nm (Zheng et al., IEEE Transactions on Electron Devices, 2022).", "limits": "There is no silicon channel, gate metal or fixed charge, and the layer was put at the interface by hand. The potentials have no explicit long-range electrostatics. PET-MAD's energies favour large dipoles more than r²SCAN's do, so it probably exaggerates differences between layers. The slab's free faces can set its gap. The melt's height is fixed by an assumed volume for each oxide, which the added thickness mostly repeats.", "note": "This is one small glass. Its step scatters from glass to glass by 0.6 to 1.2 V, depending on the layer, so only the mean of many is a prediction. A state's shares are as the DFT code divides it among the atoms, and another division would give other shares.", "zero_of_the_shifts": "The blank only adds HfO₂ to HfO₂, which should shift nothing, yet its vacuum step lies 0.26 ± 0.05 V from that of the stack with no layer, for an unknown cause. So the zero of these shifts is unsure by about that much, and those from the blank were mostly more negative than the measured ones. This layer's mean shift is negative from the blank and positive from the stack with no layer, so the calculation doesn't show which way it moves a threshold.", "threshold_shift_of_all_cells_V": {"mean": -0.056, "standard_error": 0.067, "cells": 123, "mean_from_the_stack_with_no_layer": 0.187}, "r2SCAN": {"vacuum_step_hafnia_less_silica_eV": -1.772, "slab_gap_eV": 3.134, "highest_filled_state_shares": {"O": 0.95, "Si": 0.04, "Hf": 0.0, "Sn": 0.0, "Y": 0.0}, "lowest_empty_state_shares": {"O": 0.57, "Si": 0.02, "Hf": 0.13, "Sn": 0.27, "Y": 0.01}, "threshold_shift_V": 0.153, "largest_force_left_eV_per_angstrom": 1.296, "dopants": {"Sn": {"effective_coordination_number": 5.23, "oxygen_bond_angstrom": 2.042, "share_of_its_oxygens_on_Si": 0.36, "share_of_its_oxygens_on_Hf": 0.56}, "Y": {"effective_coordination_number": 5.55, "oxygen_bond_angstrom": 2.296, "share_of_its_oxygens_on_Si": 0.15, "share_of_its_oxygens_on_Hf": 0.69}}, "Si_O_Si_bridges": 43, "oxygens_on_one_Si": 11, "O_O_bonds": 0}, "structure_from_the_learned_potentials": {"cell_angstrom": [10.5, 10.5, 30.0], "elements": "O O O O O O Si Si O Si Si O Si Si O O O Si O O O O O Si O Si O O O O O O Si O O Si Si Si O Si O O O O Si O O O Si O O Si Si Si O Si O O O Si O Si O O O Si O O O Si O O O Hf O Hf O O Hf O O O O O Hf Hf O O O O O O Hf O Hf O O O O Hf O O O O O O Hf Hf Hf Hf O O Hf O O O Hf Hf O O O Hf O O O Hf Hf Hf O Hf O O O Hf Hf O O Hf O O O O O Hf O O O Sn O O Sn Sn O O O Sn O O Y O Sn Y O Sn O O O", "tags": "01001011010111000000111110000110010111011001010100001110001000111111111121122112221212221211211211112221111212112222212221212222212112111211211111111111111111111111111", "positions_angstrom": [[6.141, 8.973, 7.75], [1.729, 4.704, 13.759], [9.391, 1.949, 9.51], [10.166, 5.298, 6.704], [1.011, 7.971, 10.433], [6.963, 2.756, 8.863], [8.337, 3.224, 9.691], [2.571, 1.078, 12.398], [1.742, 6.793, 5.932], [5.069, 8.49, 10.415], [8.683, 5.002, 7.31], [9.131, 0.314, 11.635], [9.211, 2.383, 15.216], [4.421, 9.335, 13.016], [5.403, 3.307, 6.905], [3.148, 7.397, 8.109], [1.824, 9.548, 8.433], [3.17, 6.574, 6.704], [3.683, 3.306, 8.883], [4.172, 9.455, 9.499], [6.384, 7.665, 9.873], [0.321, 2.312, 15.738], [0.631, 5.734, 11.53], [3.41, 3.033, 10.513], [4.252, 7.068, 10.689], [0.199, 6.823, 6.454], [8.494, 9.266, 7.026], [4.538, 7.1, 5.976], [6.724, 8.22, 5.455], [4.749, 3.405, 11.324], [10.076, 4.749, 17.083], [7.877, 6.436, 7.089], [0.592, 8.653, 9.02], [10.129, 3.628, 12.588], [10.077, 9.801, 9.504], [9.06, 0.419, 10.005], [0.628, 7.29, 11.837], [8.584, 7.144, 13.476], [7.638, 0.006, 9.264], [8.435, 4.024, 12.863], [5.252, 10.185, 14.202], [3.407, 5.007, 6.956], [8.854, 4.558, 8.884], [1.667, 7.549, 13.109], [5.357, 8.448, 6.393], [8.782, 3.808, 14.596], [4.016, 9.436, 6.735], [4.611, 5.219, 18.667], [8.147, 7.855, 6.244], [7.968, 3.675, 6.625], [6.979, 1.038, 6.917], [7.304, 10.127, 7.738], [5.573, 4.39, 12.332], [5.585, 6.238, 10.111], [7.366, 8.182, 13.674], [4.506, 4.257, 7.871], [0.11, 7.644, 7.856], [5.345, 5.358, 8.785], [8.354, 5.672, 12.946], [3.329, 9.028, 8.184], [9.567, 7.525, 5.476], [6.842, 2.643, 7.253], [8.149, 3.525, 11.238], [0.973, 1.236, 12.48], [5.369, 9.36, 11.733], [10.069, 0.524, 12.953], [2.112, 3.744, 11.224], [3.009, 10.035, 12.74], [6.265, 5.433, 11.285], [1.014, 4.359, 12.28], [9.689, 7.777, 12.438], [4.53, 5.172, 13.268], [10.355, 3.586, 24.543], [4.958, 1.049, 20.354], [10.386, 10.494, 20.96], [10.354, 10.276, 23.018], [5.104, 9.158, 22.731], [7.018, 7.988, 20.394], [5.178, 6.462, 20.313], [5.103, 6.436, 22.531], [5.104, 3.906, 22.721], [6.852, 3.587, 24.541], [0.16, 2.363, 19.958], [8.604, 9.161, 22.725], [8.487, 6.028, 16.868], [6.854, 5.025, 23.012], [10.356, 6.392, 24.483], [10.352, 1.143, 24.495], [6.821, 5.38, 20.928], [1.603, 9.156, 22.726], [10.284, 7.751, 20.255], [8.705, 7.8, 17.85], [1.603, 7.684, 24.115], [3.321, 10.39, 20.896], [3.31, 3.771, 19.128], [8.605, 3.911, 22.729], [8.276, 2.741, 19.179], [1.46, 0.024, 18.664], [6.767, 6.664, 15.837], [8.79, 1.146, 20.341], [5.112, 1.185, 22.534], [8.604, 6.439, 22.529], [3.351, 8.832, 24.545], [6.901, 0.426, 20.763], [5.153, 10.152, 18.904], [6.858, 4.689, 17.177], [6.823, 2.792, 17.611], [1.604, 2.437, 24.12], [1.665, 6.579, 20.243], [5.103, 7.685, 24.118], [5.633, 7.445, 18.466], [1.563, 4.923, 18.94], [10.356, 5.023, 23.012], [3.354, 6.39, 24.487], [1.608, 6.434, 22.529], [10.352, 8.834, 24.542], [3.354, 10.27, 23.017], [8.506, 6.69, 20.504], [6.853, 6.393, 24.486], [6.854, 8.834, 24.544], [8.605, 1.191, 22.534], [1.608, 0.999, 20.48], [1.606, 3.904, 22.725], [8.798, 10.191, 18.901], [3.355, 3.584, 24.542], [3.355, 5.022, 23.012], [8.603, 7.689, 24.114], [5.105, 2.439, 24.116], [3.356, 1.142, 24.486], [6.934, 9.14, 18.609], [1.6, 1.184, 22.537], [0.407, 9.535, 16.548], [6.73, 9.542, 16.69], [6.854, 10.277, 23.019], [10.054, 4.131, 19.124], [8.582, 5.509, 18.9], [1.549, 7.72, 18.47], [8.604, 2.438, 24.12], [3.156, 2.342, 20.459], [10.303, 5.207, 20.847], [6.858, 1.144, 24.494], [3.381, 5.145, 20.845], [3.451, 7.607, 20.158], [1.404, 0.982, 16.854], [4.377, 7.851, 16.304], [5.274, 2.553, 19.037], [3.289, 1.958, 13.608], [4.4, 1.287, 15.068], [1.743, 6.82, 15.594], [4.401, 7.888, 13.739], [10.382, 8.874, 18.493], [5.163, 6.009, 16.902], [9.386, 7.06, 15.001], [3.665, 5.126, 15.886], [0.133, 9.792, 13.824], [6.081, 8.452, 15.197], [2.286, 2.733, 17.559], [9.118, 1.331, 13.988], [1.471, 4.435, 16.037], [3.052, 0.274, 16.133], [3.135, 6.256, 14.101], [3.542, 8.738, 18.208], [6.748, 3.678, 13.18], [0.564, 8.255, 14.907], [5.439, 2.308, 16.25], [8.312, 2.036, 16.507], [3.118, 1.464, 10.918]]}, "structure_after_r2SCAN": {"cell_angstrom": [10.5, 10.5, 30.0], "elements": "O O O O O O Si Si O Si Si O Si Si O O O Si O O O O O Si O Si O O O O O O Si O O Si Si Si O Si O O O O Si O O O Si O O Si Si Si O Si O O O Si O Si O O O Si O O O Si O O O Hf O Hf O O Hf O O O O O Hf Hf O O O O O O Hf O Hf O O O O Hf O O O O O O Hf Hf Hf Hf O O Hf O O O Hf Hf O O O Hf O O O Hf Hf Hf O Hf O O O Hf Hf O O Hf O O O O O Hf O O O Sn O O Sn Sn O O O Sn O O Y O Sn Y O Sn O O O", "tags": "01001011010111000000111110000110010111011001010100001110001000111111111121122112221212221211211211112221111212112222212221212222212112111211211111111111111111111111111", "positions_angstrom": [[6.141, 8.973, 7.75], [1.787, 4.691, 13.447], [9.391, 1.949, 9.51], [10.166, 5.298, 6.704], [1.103, 7.95, 10.363], [6.963, 2.756, 8.863], [8.342, 3.201, 9.645], [2.425, 0.99, 12.349], [1.742, 6.793, 5.932], [5.139, 8.512, 10.367], [8.683, 5.002, 7.31], [8.99, 0.173, 11.562], [9.109, 2.144, 15.054], [4.399, 9.364, 12.8], [5.403, 3.307, 6.905], [3.148, 7.397, 8.109], [1.824, 9.548, 8.433], [3.17, 6.574, 6.704], [3.683, 3.306, 8.883], [4.172, 9.455, 9.499], [6.437, 7.622, 9.875], [0.158, 1.789, 15.544], [0.47, 5.676, 11.332], [3.354, 3.025, 10.486], [4.275, 7.11, 10.65], [0.199, 6.823, 6.454], [8.494, 9.266, 7.026], [4.538, 7.1, 5.976], [6.724, 8.22, 5.455], [4.551, 3.461, 11.472], [10.252, 4.248, 16.622], [7.877, 6.436, 7.089], [0.592, 8.653, 9.02], [10.129, 3.532, 12.548], [10.077, 9.801, 9.504], [9.046, 0.409, 9.97], [0.598, 7.218, 11.676], [8.559, 6.994, 13.179], [7.638, 0.006, 9.264], [8.41, 3.896, 12.735], [5.072, 10.042, 14.15], [3.407, 5.007, 6.956], [8.854, 4.558, 8.884], [1.59, 7.466, 12.958], [5.357, 8.448, 6.393], [8.799, 3.709, 14.583], [4.016, 9.436, 6.735], [4.807, 4.231, 18.142], [8.147, 7.855, 6.244], [7.968, 3.675, 6.625], [6.979, 1.038, 6.917], [7.304, 10.127, 7.738], [5.54, 4.351, 12.412], [5.575, 6.23, 10.121], [7.341, 8.015, 13.298], [4.506, 4.257, 7.871], [0.11, 7.644, 7.856], [5.345, 5.358, 8.785], [8.39, 5.519, 12.68], [3.329, 9.028, 8.184], [9.567, 7.525, 5.476], [6.842, 2.643, 7.253], [8.105, 3.402, 11.186], [0.82, 1.076, 12.303], [5.452, 9.501, 11.603], [9.928, 0.408, 12.841], [1.948, 3.698, 10.97], [2.927, 9.95, 12.539], [6.171, 5.373, 11.309], [0.94, 4.328, 12.068], [9.659, 7.743, 12.23], [4.699, 5.154, 13.527], [10.197, 2.618, 23.947], [4.754, 0.105, 19.811], [10.238, 9.658, 20.363], [10.195, 9.309, 22.422], [4.946, 8.19, 22.135], [6.754, 6.926, 19.836], [5.038, 5.574, 19.734], [4.945, 5.468, 21.936], [4.946, 2.939, 22.126], [6.694, 2.619, 23.945], [0.188, 1.158, 18.524], [8.445, 8.194, 22.129], [8.453, 5.217, 16.164], [6.696, 4.057, 22.416], [10.198, 5.425, 23.887], [10.193, 0.175, 23.899], [6.66, 4.374, 20.339], [1.445, 8.189, 22.13], [10.066, 6.749, 19.861], [8.455, 6.817, 17.553], [1.445, 6.716, 23.519], [3.141, 9.457, 20.377], [3.351, 2.896, 18.541], [8.446, 2.944, 22.133], [8.14, 1.908, 18.923], [1.657, -0.999, 18.217], [6.754, 6.146, 15.314], [8.578, 0.191, 19.773], [4.953, 0.218, 21.938], [8.446, 5.471, 21.933], [3.193, 7.865, 23.949], [6.727, -0.621, 20.111], [4.823, 9.266, 18.36], [6.764, 4.05, 16.428], [6.669, 2.333, 17.408], [1.446, 1.47, 23.524], [1.511, 5.601, 19.703], [4.945, 6.718, 23.522], [5.296, 6.66, 17.859], [1.537, 3.948, 18.434], [10.198, 4.055, 22.416], [3.196, 5.422, 23.891], [1.45, 5.466, 21.933], [10.194, 7.866, 23.946], [3.196, 9.303, 22.421], [8.296, 5.627, 19.823], [6.695, 5.425, 23.89], [6.696, 7.867, 23.948], [8.447, 0.223, 21.938], [1.503, 0.066, 19.876], [1.448, 2.936, 22.129], [8.559, 9.254, 18.412], [3.197, 2.616, 23.946], [3.197, 4.055, 22.416], [8.445, 6.721, 23.518], [4.947, 1.471, 23.52], [3.198, 0.174, 23.89], [6.636, 8.304, 18.209], [1.442, 0.216, 21.941], [-0.047, 8.98, 16.397], [6.59, 8.834, 16.329], [6.696, 9.309, 22.423], [10.003, 3.198, 18.416], [8.385, 4.393, 18.228], [1.238, 6.79, 18.043], [8.446, 1.471, 23.524], [2.976, 1.431, 19.825], [10.134, 4.127, 20.217], [6.7, 0.176, 23.898], [3.316, 4.209, 20.266], [3.254, 6.641, 19.556], [1.069, 0.295, 16.694], [4.273, 7.031, 15.579], [5.204, 1.699, 18.73], [2.929, 1.758, 13.749], [3.909, 0.814, 15.202], [1.71, 6.772, 15.444], [4.374, 7.804, 13.238], [10.064, 7.894, 18.122], [5.186, 5.268, 16.316], [9.329, 6.798, 14.673], [3.402, 4.569, 15.763], [-0.052, 9.776, 13.86], [5.977, 7.939, 14.726], [2.544, 1.9, 16.835], [8.894, 1.332, 13.694], [1.524, 3.664, 15.463], [2.592, -0.594, 15.76], [3.129, 6.256, 14.086], [3.18, 7.854, 17.598], [6.758, 3.587, 13.152], [0.449, 8.047, 14.631], [5.342, 1.739, 16.074], [8.212, 1.727, 16.3], [3.072, 1.478, 10.946]]}, "run_times": ["melt and quench of 2 cells with the learned potential PET-MAD, 64 runs (167 atoms): 2,192 to 5,399 s each on 4 vCPUs (AMD EPYC, Intel Xeon).", "r²SCAN relaxation, 127 runs (167 atoms): 117 to 1,279 s each on 16 vCPUs (AMD EPYC, Intel Xeon).", "HSE06 single point, 4 runs (167 atoms): 496 to 995 s each on 16 vCPUs (AMD EPYC, Intel Xeon)."]}